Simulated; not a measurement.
{"material": "amorphous SiO₂/largely crystalline HfO₂ with an oxide layer of 75% Pb and 25% Ce", "family": "dipole layers between amorphous silica and largely crystalline hafnia", "design": {"dopant": "Pb", "codopant": "Ce", "share": 25}, "added_cations_1e14_per_cm2": {"Ce": 1.81, "Pb": 5.44}, "method": "Learned potentials made this structure. NEP89 quenched the two films, and PET-MAD relaxed them, and then, with every mass set to 25 u, melted the middle of the stack at 5000 K, held it at 3200 K for 4.5 ps, cooled it to 1400 K in 9 ps and then to 100 K, and relaxed it. r²SCAN at 500 eV (PAW, Γ point, dipole correction) then relaxed it for up to 12 steps, towards 0.12 eV/Å. Atoms tagged 0 stayed where the potentials put them, and those tagged 2 moved as one body. The undoped stacks' and crystalline oxides' values were calculated beforehand in the DFT code, with the same PAW files. A threshold shift is the vacuum step of a blank, which is the same stack with a layer of HfO₂, less this stack's.", "check_against_measurements": "This method missed its check: for six elements, differences between mean shifts were 0.32 V off, where 0.25 was allowed and predicting no change gives 0.44. That supports a large change's direction, and not its size. The other quantities are unchecked. No measured shift was compared for Ce. No measured shift was compared for Pb.", "limits": "There is no silicon channel, gate metal or fixed charge, and the layer was put at the interface by hand. The potentials have no explicit long-range electrostatics. PET-MAD's energies favour large dipoles more than r²SCAN's do, so it probably exaggerates differences between layers. The slab's free faces can set its gap. The melt's height is fixed by an assumed volume for each oxide, which the added thickness mostly repeats.", "note": "This is one small glass. Its step scatters from glass to glass by 0.6 to 1.2 V, depending on the layer, so only the mean of many is a prediction. A state's shares are as the DFT code divides it among the atoms, and another division would give other shares.", "zero_of_the_shifts": "The blank only adds HfO₂ to HfO₂, which should shift nothing, yet its vacuum step lies 0.26 ± 0.05 V from that of the stack with no layer, for an unknown cause. So the zero of these shifts is unsure by about that much, and those from the blank were mostly more negative than the measured ones.", "threshold_shift_of_all_cells_V": {"mean": -0.707, "standard_error": 0.065, "cells": 122, "mean_from_the_stack_with_no_layer": -0.448}, "r2SCAN": {"vacuum_step_hafnia_less_silica_eV": -0.44, "slab_gap_eV": 1.352, "highest_filled_state_shares": {"O": 0.76, "Si": 0.02, "Hf": 0.03, "Pb": 0.18, "Ce": 0.01}, "lowest_empty_state_shares": {"O": 0.03, "Si": 0.0, "Hf": 0.0, "Pb": 0.0, "Ce": 0.96}, "threshold_shift_V": -1.186, "largest_force_left_eV_per_angstrom": 0.073, "dopants": {"Ce": {"effective_coordination_number": 5.32, "oxygen_bond_angstrom": 2.271, "share_of_its_oxygens_on_Si": 0.0, "share_of_its_oxygens_on_Hf": 0.92}, "Pb": {"effective_coordination_number": 3.66, "oxygen_bond_angstrom": 2.399, "share_of_its_oxygens_on_Si": 0.42, "share_of_its_oxygens_on_Hf": 0.75}}, "Si_O_Si_bridges": 43, "oxygens_on_one_Si": 10, "O_O_bonds": 0}, "structure_from_the_learned_potentials": {"cell_angstrom": [10.5, 10.5, 30.0], "elements": "O Si O O O O O O O O O O O Si Si Si O O Si Si O O O O Si Si O Si Si O Si O Si O O O O Si O Si Si O O O Si O O O O O Si O O O O O O O Si O Si O Si O O Si Si Si Si O O O O Hf O O O Hf O O O Hf O O Hf O O Hf Hf O O Hf O O O O Hf O O O O Hf Hf O Hf O Hf Hf O Hf O O O Hf O O Hf O O Hf O O O Hf Hf O Hf O O O O Hf Hf O O Hf O O O O O Hf O O O Pb Pb O Ce O O Pb O O Pb O O Pb Pb Ce O O", "tags": "100110001110111100110010000011100110110001111101011010011110000111001100121121222111221122211111122121222221211212221121221121112212211221112221111111111111111111", "positions_angstrom": [[8.66, 9.459, 12.839], [8.002, 7.991, 6.283], [7.133, 3.147, 7.654], [7.872, 6.536, 9.723], [2.788, 8.143, 9.832], [8.863, 3.274, 5.746], [6.727, 7.056, 5.896], [1.797, 2.548, 8.733], [9.931, 7.167, 12.51], [5.029, 5.255, 12.894], [3.18, 5.883, 11.134], [3.029, 1.208, 6.819], [0.648, 9.421, 11.922], [7.298, 10.028, 13.51], [10.487, 2.611, 12.086], [3.656, 6.103, 12.703], [7.755, 9.486, 5.621], [6.931, 1.698, 5.397], [5.508, 4.041, 11.877], [4.603, 9.12, 12.655], [6.109, 5.636, 8.029], [7.339, 0.576, 7.757], [0.1, 3.216, 10.564], [2.779, 5.827, 8.635], [5.842, 5.8, 6.442], [6.678, 1.872, 8.524], [9.803, 2.257, 8.202], [6.895, 0.259, 6.199], [3.682, 9.51, 9.919], [2.336, 5.555, 13.449], [3.319, 5.997, 17.02], [10.271, 7.116, 8.414], [10.006, 3.238, 6.883], [3.663, 10.275, 13.194], [4.433, 2.884, 11.832], [5.298, 10.439, 6.201], [6.953, 3.401, 12.371], [7.452, 2.001, 11.712], [10.113, 4.796, 7.329], [2.876, 5.554, 7.035], [8.895, 7.682, 9.072], [7.154, 1.912, 10.099], [9.03, 1.903, 12.131], [2.676, 0.134, 10.493], [9.709, 8.627, 11.918], [1.155, 1.492, 12.288], [8.03, 8.326, 7.868], [5.991, 4.721, 10.461], [1.516, 6.285, 6.45], [6.792, 0.809, 12.597], [1.254, 0.23, 11.234], [4.183, 9.732, 8.366], [7.577, 10.434, 15.068], [0.881, 2.665, 6.234], [4.234, 6.1, 6.311], [9.249, 8.62, 10.329], [3.91, 7.664, 12.933], [4.846, 9.345, 11.03], [3.511, 6.707, 9.784], [3.01, 3.944, 6.841], [10.464, 6.344, 6.99], [6.355, 4.455, 5.627], [4.367, 0.51, 7.404], [0.148, 3.865, 13.061], [0.264, 0.677, 10.0], [6.345, 5.991, 9.555], [2.219, 2.569, 7.153], [7.271, 3.165, 6.041], [0.377, 2.144, 9.368], [5.1, 7.023, 9.775], [9.401, 7.14, 5.984], [5.075, 1.674, 8.307], [7.142, 7.534, 21.001], [9.163, 10.177, 24.175], [3.777, 2.276, 20.851], [3.735, 7.53, 16.694], [5.663, 8.713, 22.782], [10.04, 4.555, 20.718], [2.163, 0.936, 22.595], [2.164, 3.462, 22.783], [7.413, 0.97, 24.551], [9.14, 5.274, 17.394], [10.336, 1.678, 16.557], [3.208, 0.598, 18.369], [7.412, 7.595, 23.071], [3.911, 6.221, 24.543], [9.159, 7.169, 17.678], [6.448, 0.428, 16.937], [2.163, 10.178, 24.176], [3.914, 9.029, 24.603], [9.161, 0.931, 22.592], [5.636, 1.281, 20.447], [1.85, 10.334, 16.387], [1.557, 2.295, 18.983], [4.702, 5.23, 16.58], [8.059, 5.003, 20.375], [1.232, 4.508, 14.813], [3.913, 0.971, 24.546], [2.163, 8.712, 22.784], [5.924, 1.707, 18.507], [5.664, 6.188, 22.59], [2.289, 6.893, 20.188], [3.913, 2.346, 23.076], [9.163, 3.456, 22.787], [5.663, 4.93, 24.172], [7.41, 3.781, 24.602], [3.911, 7.597, 23.073], [1.867, 1.762, 17.024], [7.412, 9.029, 24.598], [5.652, 8.669, 20.049], [5.145, 4.181, 19.534], [0.414, 3.778, 24.602], [7.364, 2.263, 20.957], [5.664, 10.18, 24.175], [9.164, 8.708, 22.784], [0.41, 6.219, 24.552], [5.573, 3.559, 17.516], [4.358, 10.142, 20.622], [9.166, 6.18, 22.591], [2.96, 3.655, 19.478], [2.157, 6.185, 22.593], [3.914, 3.78, 24.601], [0.405, 7.231, 20.879], [3.489, 9.475, 17.202], [0.412, 7.591, 23.077], [5.913, 6.852, 18.95], [6.253, 5.634, 20.492], [3.537, 3.126, 17.584], [0.414, 9.028, 24.603], [7.412, 6.222, 24.543], [6.987, 10.218, 20.329], [2.162, 4.929, 24.175], [7.412, 2.344, 23.077], [5.532, 9.334, 18.118], [10.032, 4.304, 18.793], [0.413, 2.343, 23.076], [5.663, 3.463, 22.781], [10.469, 2.621, 20.986], [7.25, 4.761, 17.306], [0.109, 10.337, 19.996], [5.666, 0.937, 22.594], [9.163, 4.928, 24.175], [0.411, 0.968, 24.547], [1.96, 5.609, 16.272], [3.026, 5.749, 18.617], [9.889, 9.94, 16.326], [4.16, 1.764, 13.894], [1.6, 4.868, 20.413], [8.966, 1.083, 19.989], [2.046, 2.826, 15.262], [2.428, 8.595, 19.076], [0.596, 5.706, 11.401], [8.311, 0.17, 17.866], [4.723, 10.488, 16.0], [9.172, 8.214, 19.725], [6.481, 2.34, 16.141], [9.886, 4.647, 15.654], [6.2, 7.059, 16.752], [8.678, 2.59, 15.182], [2.265, 0.253, 20.205], [6.075, 8.981, 13.368], [4.1, 7.359, 20.956]]}, "structure_after_r2SCAN": {"cell_angstrom": [10.5, 10.5, 30.0], "elements": "O Si O O O O O O O O O O O Si Si Si O O Si Si O O O O Si Si O Si Si O Si O Si O O O O Si O Si Si O O O Si O O O O O Si O O O O O O O Si O Si O Si O O Si Si Si Si O O O O Hf O O O Hf O O O Hf O O Hf O O Hf Hf O O Hf O O O O Hf O O O O Hf Hf O Hf O Hf Hf O Hf O O O Hf O O Hf O O Hf O O O Hf Hf O Hf O O O O Hf Hf O O Hf O O O O O Hf O O O Pb Pb O Ce O O Pb O O Pb O O Pb Pb Ce O O", "tags": "100110001110111100110010000011100110110001111101011010011110000111001100121121222111221122211111122121222221211212221121221121112212211221112221111111111111111111", "positions_angstrom": [[8.653, 9.462, 12.841], [8.002, 7.991, 6.283], [7.133, 3.147, 7.654], [7.886, 6.528, 9.713], [2.796, 8.137, 9.838], [8.863, 3.274, 5.746], [6.727, 7.056, 5.896], [1.797, 2.548, 8.733], [9.896, 7.149, 12.461], [4.993, 5.194, 12.901], [3.215, 5.849, 11.097], [3.029, 1.208, 6.819], [0.638, 9.406, 11.905], [7.286, 10.055, 13.488], [10.474, 2.617, 12.069], [3.66, 6.088, 12.666], [7.755, 9.486, 5.621], [6.931, 1.698, 5.397], [5.51, 4.016, 11.857], [4.604, 9.117, 12.636], [6.109, 5.636, 8.029], [7.339, 0.576, 7.757], [0.094, 3.216, 10.547], [2.779, 5.827, 8.635], [5.842, 5.8, 6.442], [6.678, 1.872, 8.524], [9.803, 2.257, 8.202], [6.895, 0.259, 6.199], [3.68, 9.511, 9.918], [2.282, 5.625, 13.364], [3.27, 6.217, 16.9], [10.271, 7.116, 8.414], [10.006, 3.238, 6.883], [3.614, 10.233, 13.16], [4.474, 2.838, 11.747], [5.298, 10.439, 6.201], [6.963, 3.407, 12.37], [7.445, 2.009, 11.698], [10.113, 4.796, 7.329], [2.876, 5.554, 7.035], [8.895, 7.682, 9.072], [7.162, 1.929, 10.084], [9.026, 1.898, 12.108], [2.664, 0.13, 10.482], [9.691, 8.626, 11.909], [1.14, 1.491, 12.28], [8.03, 8.326, 7.868], [6.013, 4.74, 10.471], [1.516, 6.285, 6.45], [6.777, 0.806, 12.55], [1.244, 0.222, 11.23], [4.183, 9.732, 8.366], [7.536, 10.517, 15.029], [0.881, 2.665, 6.234], [4.234, 6.1, 6.311], [9.227, 8.639, 10.318], [3.956, 7.64, 12.88], [4.858, 9.357, 11.014], [3.53, 6.706, 9.771], [3.01, 3.944, 6.841], [10.464, 6.344, 6.99], [6.355, 4.455, 5.627], [4.367, 0.51, 7.404], [0.126, 3.897, 13.011], [0.262, 0.673, 9.992], [6.356, 5.996, 9.553], [2.219, 2.569, 7.153], [7.271, 3.165, 6.041], [0.378, 2.14, 9.363], [5.115, 7.038, 9.754], [9.401, 7.14, 5.984], [5.075, 1.674, 8.307], [7.095, 7.798, 20.876], [9.125, 10.456, 24.048], [3.748, 2.544, 20.737], [3.652, 7.753, 16.55], [5.625, 8.993, 22.654], [9.997, 4.846, 20.604], [2.125, 1.216, 22.468], [2.126, 3.741, 22.656], [7.376, 1.25, 24.423], [9.082, 5.523, 17.262], [10.272, 1.873, 16.619], [3.186, 0.827, 18.264], [7.374, 7.874, 22.944], [3.874, 6.5, 24.415], [9.146, 7.423, 17.522], [6.398, 0.629, 16.842], [2.126, 10.458, 24.049], [3.876, 9.308, 24.475], [9.123, 1.21, 22.465], [5.588, 1.537, 20.33], [1.808, 10.555, 16.285], [1.539, 2.514, 18.934], [4.656, 5.458, 16.462], [8.01, 5.279, 20.258], [1.164, 4.652, 14.756], [3.876, 1.25, 24.419], [2.126, 8.991, 22.657], [5.889, 1.942, 18.385], [5.626, 6.467, 22.462], [2.255, 7.135, 20.072], [3.875, 2.625, 22.948], [9.125, 3.736, 22.659], [5.625, 5.209, 24.044], [7.372, 4.06, 24.474], [3.874, 7.876, 22.946], [1.815, 1.966, 16.971], [7.374, 9.308, 24.471], [5.608, 8.93, 19.947], [5.115, 4.423, 19.4], [0.377, 4.057, 24.474], [7.317, 2.532, 20.825], [5.626, 10.459, 24.048], [9.127, 8.987, 22.656], [0.373, 6.498, 24.424], [5.525, 3.782, 17.396], [4.315, 10.4, 20.522], [9.129, 6.46, 22.463], [2.925, 3.902, 19.373], [2.12, 6.464, 22.465], [3.876, 4.059, 24.474], [0.373, 7.506, 20.746], [3.438, 9.688, 17.104], [0.375, 7.871, 22.949], [5.87, 7.114, 18.834], [6.205, 5.889, 20.372], [3.483, 3.361, 17.476], [0.376, 9.307, 24.476], [7.375, 6.501, 24.415], [6.944, 10.485, 20.202], [2.125, 5.208, 24.047], [7.374, 2.623, 22.949], [5.462, 9.576, 18.005], [9.986, 4.6, 18.678], [0.376, 2.622, 22.948], [5.625, 3.742, 22.654], [10.386, 2.893, 20.839], [7.197, 4.994, 17.223], [0.048, 10.592, 19.83], [5.628, 1.216, 22.467], [9.125, 5.208, 24.048], [0.373, 1.248, 24.42], [1.91, 5.78, 16.175], [2.996, 5.998, 18.502], [9.86, 10.1, 16.312], [4.039, 1.754, 13.844], [1.56, 5.113, 20.295], [8.918, 1.376, 19.842], [1.968, 2.98, 15.196], [2.384, 8.84, 18.959], [0.608, 5.71, 11.37], [8.239, 0.358, 17.78], [4.674, 10.714, 15.871], [9.119, 8.462, 19.604], [6.462, 2.544, 16.023], [9.803, 4.801, 15.548], [6.174, 7.272, 16.64], [8.654, 2.728, 15.128], [2.212, 0.496, 20.109], [6.067, 9.0, 13.365], [4.06, 7.623, 20.83]]}, "run_times": ["melt and quench of 2 cells with the learned potential PET-MAD, 64 runs (162 atoms): 2,190 to 7,304 s each on 4 vCPUs (AMD EPYC, Intel Xeon).", "r²SCAN relaxation, 128 runs (162 atoms): 320 to 14,587 s each on 16 vCPUs (AMD EPYC, Intel Xeon).", "HSE06 single point, 3 runs (162 atoms): 591 to 923 s each on 16 vCPUs (AMD EPYC)."]}